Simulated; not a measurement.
{"formula": "Rb2CuMnS4", "space_group": "Fddd", "property": "Bader charges", "method": {"name": "r²SCAN+rVV10, with Bader's analysis of the density", "program": "our DFT code", "known_error": "In our tests on over 100 crystals, our DFT code's and VASP's mean charges of an element differed by 0.01 e in the median, and by about 0.3 e at most, in perchlorates, where our DFT code's match a calculation with all the electrons."}, "notes": ["A Bader charge is not an oxidation state: in a salt it's usually smaller, and in an alloy it also counts how the atoms share the space.", "Our own script averages the atoms' charges, and gives any maximum of the density on a bond between two like atoms of a non-metal or metalloid to those atoms.", "The remaining notes are on the crystal's structure and ground state.", "r²SCAN+rVV10 can choose the wrong magnetic order, or give one to a crystal that really has none."], "caution": "The crystal's structure or ground state is in some doubt; see the notes after the results.", "structure": {"origin_choice": 2, "cell": {"a": 5.483, "b": 12.918, "c": 22.981}, "sites": [["Rb", "16g", 0.125, 0.125, 0.3027], ["Cu", "8a", 0.125, 0.125, 0.125], ["Mn", "8b", 0.125, 0.125, 0.625], ["S", "32h", 0.106, 0.2808, 0.8221]], "relaxed_in": "r²SCAN+rVV10", "starting_structure": "a calculated one from the Alexandria database"}, "values": {"mean_charges_e": {"Rb": 0.83, "Cu": 0.55, "Mn": 1.16, "S": -0.85}, "mean_basin_volumes_Å3": {"Rb": 27.7, "Cu": 13.1, "Mn": 10.3, "S": 31.2}}, "ground_state": {"method": "r²SCAN+rVV10", "program": "our DFT code", "energy_above_hull_meV_per_atom": 37, "magnetic_order": "ferromagnetic"}, "notes_on_the_results": {"notes": ["The remaining notes are on the crystal's structure and ground state.", "Calculated moments can open a gap as narrow as this crystal's in one that is really a metal, as r²SCAN's do in TaSe₂, though a real gap may also be wider."]}, "run_times": {"this_property": ["Our DFT code, r²SCAN+rVV10 single point with Bader charges (16 atoms, 160 k-points, spin-polarised): 1.8 min on 16 vCPUs (Intel Xeon)."]}}